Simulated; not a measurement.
{"material": "amorphous Hf₃₈Al₃₆Zr₂₆ oxide", "family": "amorphous high-κ oxides", "design": {"base": "Zr", "second": "Hf", "second_percent": 38, "third": "Al", "third_percent": 36, "fourth": null, "fourth_percent": 0, "nitrogen": 0}, "nominal_atomic_percent": {"Al": 12.77, "Hf": 13.48, "O": 64.54, "Zr": 9.22}, "method": "The learned potential PET-MAD-S 1.6 cooled 6 melts of about 97 atoms (starting temperature 4300 to 4500 K) at 94 to 99 K/ps, with its pressure corrected to DFT's, to 45% of their starting temperature, and then to 300 K in a few ps. r²SCAN+rVV10 then relaxed each glass's atoms and volume at 0 K. Springs kept the hot anions from pairing. So fast a quench leaves more disorder than a real glass has, and the composition may really crystallise or unmix. VASP then calculated the cells in r²SCAN+rVV10 at one k-point, without spin. A cell counts as relaxed if no force is over 0.15 eV/Å. A learned potential proposes how the ions follow a strain or a field, and directions in which it slides are pinned. That can leave one cell's modulus a fifth too high. The moduli are Voigt's averages, an upper bound. Neighbours are counted within 1.32 times the cation's usual distance to its three nearest anions, and their means are over the cations. The mean bond length averages each kind of bond's median. The formation energy is from the elements' crystals and molecules, whose runs had their own cutoff and k-meshes, with no correction. The electrons' responses are plain r²SCAN's. The spectrum is of independent electrons on a finer mesh, with the empty bands raised by HSE06's shift. Tauc's line is fitted where α is 30,000 to 200,000 per cm, and no gap is given where it ends well below the cells' lowest transitions. The index is at 633 nm, from ε∞ in a finite field, with that spectrum's dispersion.", "check_against_measurements": {"summary": "Against measurements on dense films and bulk glasses of oxides and oxynitrides, this method's mean error, and its root-mean-square error in a change, were: density 1% low and 5% (45 cases); Young's modulus 18% low and 21% (29 cases); index 1% high and 3% (34 cases); dielectric constant κ 3% low and 37% (76 cases); Tauc gap 13% low and 23% (31 cases, and 1 with no value). Over amorphous materials of all sorts, they were 1% high and 2% for 50 bond lengths, and 1% high and 13% for 53 coordination numbers. No formation energy or thermal conductivity was compared.", "properties": {"density": {"bar": "met", "least_change_taken_as_resolved": "12%"}, "Young's modulus": {"bar": "missed, with an error in a change of 21% (23% among films), against a bar of 11% and 64% for predicting no change", "least_change_taken_as_resolved": "26%"}, "refractive index": {"bar": "missed, with an error in a change of 4.1% among films, against a bar of 3.5% and 19% for predicting no change", "least_change_taken_as_resolved": "7%"}, "dielectric constant κ": {"bar": "missed, with an error in a change of 37% (45% among films), against a bar of 15% and 90% for predicting no change", "least_change_taken_as_resolved": "57%"}, "Tauc gap": {"bar": "missed, with an error in a change of 23%, against a bar of 9% and 39% for predicting no change", "least_change_taken_as_resolved": "26%"}, "mean bond length": {"bar": "missed, with an error in a change of 2.7% among films, against a bar of 2% and 22% for predicting no change", "least_change_taken_as_resolved": "4%"}, "mean coordination number": {"bar": "missed, with an error in a change of 13% (15% among films), against a bar of 10% and 69% for predicting no change", "least_change_taken_as_resolved": "17%"}}}, "density_g_per_cm3": {"mean": 6.505, "standard_error": 0.07, "cells": 6}, "youngs_modulus_gpa": {"mean": 145.868, "standard_error": 4.95, "cells": 6}, "refractive_index": {"mean": 1.992, "standard_error": 0.009, "cells": 4}, "static_dielectric_constant": {"mean": 17.18, "standard_error": 0.881, "cells": 4}, "tauc_gap_ev": {"mean": 5.364, "standard_error": 0.058, "cells": 4}, "mean_coordination": {"mean": 5.792, "standard_error": 0.067, "cells": 6}, "mean_bond_length_angstrom": {"mean": 2.03, "standard_error": 0.004, "cells": 6}, "formation_energy_ev_per_atom": {"mean": -3.536, "standard_error": 0.005, "cells": 6}, "reuss_lower_bound_on_youngs_modulus_gpa": 129.821, "neighbours": {"Al": {"O": {"number": 4.568, "median_distance_angstrom": 1.805}}, "Hf": {"O": {"number": 6.354, "median_distance_angstrom": 2.1}}, "O": {"Al": {"number": 0.897, "median_distance_angstrom": 1.805}, "Hf": {"number": 1.332, "median_distance_angstrom": 2.1}, "Zr": {"number": 0.952, "median_distance_angstrom": 2.144}}, "Zr": {"O": {"number": 6.648, "median_distance_angstrom": 2.144}}}, "spectrum": {"note": "Near and below the gap it includes the defect states that so fast a quench leaves.", "photon_energy_ev": [4.4, 4.9, 5.4, 5.9, 6.4, 6.9, 7.4, 7.9, 8.4], "epsilon_2": [0.0, 0.004, 0.037, 0.34, 1.138, 2.249, 3.255, 4.1, 4.489]}, "notes_on_the_results": {"remarks": ["HSE06's highest filled and lowest empty levels at Γ, which may be a defect's, lie 5.36, 5.36, 5.48, 4.89 eV apart in the cells. It puts the six levels on each side of the gap 1.17 eV further apart, on average, than r²SCAN does.", "Tauc's line is fitted to the cells' mean r²SCAN spectrum of independent electrons, raised by that much, where α is 30,000 to 200,000 cm⁻¹. α first reaches 10,000 cm⁻¹ at 5.55 eV and 100,000 cm⁻¹ at 6.25 eV.", "The cells' own indices are 1.996, 1.984, 1.973, 2.014, and those cells' mean density is 6.426 g/cm³."]}, "run_times": ["melt and quench on the learned potential PET-MAD-S 1.6 (with VASP's single points, to correct its pressure), 6 runs (96 to 104 atoms): 3,012 to 6,891 s each on 4 vCPUs (AMD EPYC, Intel Xeon).", "r²SCAN+rVV10 relaxation in VASP, 6 runs (96 to 104 atoms): 223 to 535 s each on 16 vCPUs (AMD EPYC, Intel Xeon).", "r²SCAN response to a field in VASP, 4 runs (96 to 104 atoms): 788 to 1,906 s each on 16 vCPUs (AMD EPYC).", "r²SCAN+rVV10 force constants in VASP, 4 runs (96 to 104 atoms): 300 to 639 s each on 16 vCPUs (AMD EPYC).", "r²SCAN+rVV10 elastic constants in VASP, 6 runs (96 to 104 atoms): 553 to 1,159 s each on 16 vCPUs (AMD EPYC, Intel Xeon).", "HSE06 levels in VASP, 4 runs (96 to 104 atoms): 114 to 300 s each on 16 vCPUs (AMD EPYC, Intel Xeon).", "r²SCAN optical spectrum in VASP, 4 runs (96 to 104 atoms): 353 to 819 s each on 16 vCPUs (AMD EPYC)."]}